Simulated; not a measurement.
{"formula": "V12FeSn3", "space_group": "Pmmm", "property": "orbital make-up of the electronic states", "method": {"name": "r²SCAN, with Löwdin's projections of the states", "program": "our DFT code", "known_error": "In our tests on 61 crystals, our DFT code and VASP agreed within 0.05 eV on a centre and 1 point on a share nine times in ten, but another choice of orbitals often changes a share by 10 to 60% of itself, and typically moves a centre by 0.1 eV, or by 0.3 for an early metal's d and 0.7 for a metal's p."}, "notes": ["Our DFT code projects the states on free atoms' orbitals, made orthogonal by Löwdin's method, and our own script averages over energy, so counts and shares are approximate.", "A shell's centre is the mean energy of the middle 80% of its filled states, over all its element's atoms, and its marks are the means around their 10% and 90% points. Its count includes its share of the bonds, so a formally empty shell has one too.", "Energies are from the Fermi level, and states are counted down to −12 eV, or −17 for V 3d, Sn 5s and Sn 5p. A shell may have gaps between its marks, so its centre is a mean and needn't be a level. Weight in a distant band can pull a mark far out, and the centre too.", "Densities of states are of both spins, and are converged to about 5%, except beside narrow peaks and in dips. Those at the Fermi level are averaged over about 0.1 eV, so beside a steep edge they take in its tail.", "The rest of the states lies in shells that aren't named, such as most elements' outer s, or in no orbital, as between the atoms. Most metals' empty p shells aren't projected on, so their neighbours' counts and shares take in part of that weight.", "These states are calculated without spin–orbit coupling, which would split Sn 5p.", "The remaining notes are on the crystal's structure and ground state.", "r²SCAN puts the magnetic metals Cr, Fe and Co too low in energy beside many of their compounds, so one that has been made can seem unstable, most of all where that element is among its competing phases.", "r²SCAN can give a metal moments that are too large, or that the real one lacks, and can choose the wrong order."], "caution": "The crystal's structure or ground state is in some doubt; see the notes after the results.", "values": {"filled_shells": {"V 3d": {"electrons_per_atom": 4.0, "centre_eV": -1.52, "lower_mark_eV": -3.5, "upper_mark_eV": -0.3}, "Fe 3d": {"electrons_per_atom": 6.7, "centre_eV": -2.55, "lower_mark_eV": -3.6, "upper_mark_eV": -0.9}, "Sn 5s": {"electrons_per_atom": 1.3, "centre_eV": -8.66, "lower_mark_eV": -9.6, "upper_mark_eV": -5.7}, "Sn 5p": {"electrons_per_atom": 3.2, "centre_eV": -3.52, "lower_mark_eV": -5.2, "upper_mark_eV": -1.5}}, "states_at_the_fermi_level_per_eV_per_atom": 1.02, "mean_states_per_eV_per_atom_in_ranges_from_the_fermi_level": {"−1.5 to 0 eV": 1.24, "−0.3 to 0 eV": 1.05, "0 to 0.3 eV": 0.99, "0 to 1.5 eV": 0.91}, "shares_at_the_fermi_level_percent": {"V 3d": 84, "Fe 3d": 5, "Sn 5p": 3, "the rest": 8}, "states_at_the_fermi_level_per_eV_per_atom_of_its_element": {"V 3d": 1.15, "Fe 3d": 0.79, "Sn 5s": 0.014, "Sn 5p": 0.14}}, "structure": {"cell": {"a": 4.879, "b": 4.862, "c": 9.743}, "sites": [["V", "2m", 0, 0.2641, 0], ["V", "2n", 0, 0.2454, 0.5], ["V", "2s", 0.5, 0, 0.113], ["V", "2s", 0.5, 0, 0.3688], ["V", "4x", 0.2614, 0.5, 0.2377], ["Fe", "1f", 0.5, 0.5, 0], ["Sn", "1h", 0.5, 0.5, 0.5], ["Sn", "2q", 0, 0, 0.2485]], "relaxed_in": "r²SCAN", "starting_structure": "a guess, made by putting other elements into a known structure and scaling its cell"}, "ground_state": {"method": "r²SCAN", "program": "our DFT code", "energy_above_hull_meV_per_atom": 61, "magnetic_order": "ferrimagnetic", "kind_of_order_is_decided_in_this_method": false}, "notes_on_the_results": {"notes": ["Within 1.5 eV of the Fermi level the density of states, per eV and atom and averaged over about 0.1 eV, is highest (1.47) at the lower end of that range. Within 1.5 eV of the Fermi level it is lowest (0.68) at +0.65 eV.", "The remaining notes are on the crystal's structure and ground state.", "The magnetic order is undecided, since the lowest states are too close to rank with confidence."]}, "run_times": {"this_property": ["Our DFT code, r²SCAN single point with density of states (16 atoms, 196 k-points, 1,372-point k-mesh for the density of states, spin-polarised): 81 s on 16 vCPUs (AMD EPYC)."]}}